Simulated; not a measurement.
{"material": "CuAu(101) on N-ended TaN(11−21) (ε-TaN structure)", "family": "metal films on conducting carbides and nitrides", "design": {"metal": "CuAu(101)", "substrate": "epsilon-TaN(11-21):N"}, "interface": "CuAu(101) on N-ended TaN(11−21) (ε-TaN structure)", "metal_structure": "L1₀", "model": "A clean film on a clean face, at 0 K. It is strained to a common cell with at least six of its atoms to a layer, and never to a smaller one or a multiple of that, even where the two lattices match, so it usually meets the face at many different sites. The work of adhesion is the work to part them, or twice the metal's surface energy if that is less. The contact angle follows from it by the Young–Dupré equation.", "method": "r²SCAN+rVV10 with PAW at 450 eV, in the DFT code. The learned potential PET-MAD searched for the face's reconstruction and the film's placing, and DFT relaxed the lowest that it found, with the ceramic's lower half held and the film's outer layers rigid. There is no dipole correction. Each material's crystal and surface energy, and an insulator's band edges, were calculated once beforehand, and aren't among this design's timed runs.", "check_against_measurements": {"summary": "The work of adhesion was compared with published wetting, mostly read at second hand (Samsonov 1980, Xiao 1996, Nicholas 1998, Frage 2002, and others). Nearly all is of liquid drops, whose works were divided by 0.78, the median ratio of the liquids' measured tensions to the calculated surface energies. Only six pairs on these crystals were scored, too few for a verdict. Changes between Ag, Cu, Co and Ni on TiN were 0.89 J/m² off, against 1.68 for predicting none. The one change of substrate was 2.7 J/m² off, against a single doubtful angle for Co on ZrN, so the least change is supported only for a change of metal. On TiN and TiC, Ag, Cu, Co and Sn came out 0.5 to 1.2 J/m² too high. Pairs that reacted in the laboratory or were disputed were left out, though some are allowed here, such as Co on TiC. The angle was not scored, and the height is unchecked. Those six are all on the rock salt structure. Two that were found later, Cu on Mo₂C and Ag on Ti₂SnC, were missed by 0.1 and 0.2 J/m². The second was calculated to wet fully, so its value is just twice silver's surface energy. The other structures are unchecked, as are films of Sb, Bi and compounds.", "properties": {"work of adhesion": {"bar": "missed, with an error in a change of 1.30 J/m² where at most 0.45 was allowed, on 4 independent changes where 8 were needed", "least_change_taken_as_resolved": "1.5 J/m²"}}}, "warnings": ["This face's ending names its highest atoms, or an ionic crystal's highest cation, which needn't make up its whole outer plane.", "The film is perfectly ordered, and none of its elements is let gather at a face. Its contact angle is only formal."], "work_of_adhesion_J_per_m2": 2.18, "work_to_part_J_per_m2": 2.18, "work_to_part_before_sides_relax_J_per_m2": 2.72, "work_to_part_by_PET_MAD_J_per_m2": 1.52, "given_back_as_sides_relax_J_per_m2": {"film": 0.24, "ceramic": 0.29}, "contact_angle_degrees": 57, "metal_surface_energy_J_per_m2": 1.41, "ceramic_surface_energy_mean_of_both_faces_J_per_m2": 3.29, "first_layer_above_highest_ceramic_atom_angstrom": 1.83, "first_layer_to_nearest_ceramic_atom": {"Au–Ta": {"least_angstrom": 2.81, "mean_angstrom": 2.95, "film_atoms": 8, "film_atoms_near_the_least": 8, "near_means_within_angstrom": 0.35}, "Au–N": {"least_angstrom": 2.54, "mean_angstrom": 2.89, "film_atoms": 8, "film_atoms_near_the_least": 5, "near_means_within_angstrom": 0.35}, "Cu–Ta": {"least_angstrom": 2.49, "mean_angstrom": 2.78, "film_atoms": 8, "film_atoms_near_the_least": 5, "near_means_within_angstrom": 0.35}, "Cu–N": {"least_angstrom": 1.95, "mean_angstrom": 2.41, "film_atoms": 8, "film_atoms_near_the_least": 5, "near_means_within_angstrom": 0.35}}, "in_the_top_angstrom_of_a_cell_of_the_bare_face": "2 N and 1 Ta", "area_angstrom2": 105.0, "film_principal_strains": [0.0265, -0.0094], "angle_as_laid_between_film_shortest_in_plane_bond_and_face_shortest_repeat_degrees": 7.9, "k_mesh": [3, 2, 1], "crystals": ["TaN is indexed in P-62m, with a = 5.189 Å, c = 2.904 Å, as DFT relaxed it. It started from the Crystallography Open Database's entry 2106407, which PET-MAD relaxed first.", "CuAu is indexed in P4/mmm, with a = 2.845 Å, c = 3.533 Å, as DFT relaxed it. It started from the Crystallography Open Database's entry 9004223, which PET-MAD relaxed first."], "structure_relaxed_by_PET_MAD": {"cell_angstrom": [[6.792, 5.886, 0.0], [-4.255, 11.772, 0.0], [0.0, 0.0, 28.032]], "elements": ["Ta", "Ta", "Ta", "N", "N", "N", "N", "N", "N", "N", "N", "N", "Ta", "Ta", "Ta", "Ta", "Ta", "Ta", "Ta", "Ta", "Ta", "N", "N", "N", "N", "N", "N", "N", "N", "N", "Ta", "Ta", "Ta", "Ta", "Ta", "Ta", "Ta", "Ta", "Ta", "N", "N", "N", "N", "N", "N", "N", "N", "N", "Ta", "Ta", "Ta", "Ta", "Ta", "Ta", "Ta", "Ta", "Ta", "N", "N", "N", "N", "N", "N", "N", "N", "N", "Ta", "Ta", "Ta", "Ta", "Ta", "Ta", "Ta", "Ta", "Ta", "N", "N", "N", "N", "N", "N", "N", "N", "N", "Ta", "Ta", "Ta", "Ta", "Ta", "Ta", "Cu", "Cu", "Cu", "Cu", "Cu", "Cu", "Cu", "Cu", "Au", "Au", "Au", "Au", "Au", "Au", "Au", "Au", "Cu", "Cu", "Cu", "Cu", "Cu", "Cu", "Cu", "Cu", "Au", "Au", "Au", "Au", "Au", "Au", "Au", "Au", "Cu", "Cu", "Cu", "Cu", "Cu", "Cu", "Cu", "Cu", "Au", "Au", "Au", "Au", "Au", "Au", "Au", "Au", "Cu", "Cu", "Cu", "Cu", "Cu", "Cu", "Cu", "Cu", "Au", "Au", "Au", "Au", "Au", "Au", "Au", "Au"], "positions_angstrom": [[-0.095, 7.321, 13.726], [0.803, 13.113, 13.688], [5.795, 7.304, 13.788], [-3.094, 10.22, 13.614], [2.046, 4.304, 13.681], [2.915, 10.121, 13.55], [0.133, 14.896, 13.921], [-1.455, 3.281, 13.94], [-0.731, 9.116, 13.931], [-0.59, 11.777, 13.221], [4.554, 5.849, 13.215], [-1.377, 5.91, 13.225], [0.902, 10.159, 13.122], [1.731, 16.03, 13.132], [0.092, 4.299, 13.093], [3.376, 12.03, 13.135], [-2.622, 12.095, 13.076], [2.524, 6.176, 13.114], [-2.045, 9.175, 12.227], [3.061, 3.286, 12.238], [3.958, 9.128, 12.168], [0.801, 5.96, 11.791], [1.642, 11.815, 11.808], [6.745, 5.931, 11.748], [-0.253, 9.78, 11.345], [0.599, 15.656, 11.351], [-1.06, 3.91, 11.326], [3.933, 13.362, 11.452], [-2.015, 13.376, 11.429], [3.076, 7.455, 11.422], [1.013, 8.003, 11.145], [1.866, 13.874, 11.145], [0.165, 2.116, 11.149], [-1.26, 6.045, 11.127], [-0.423, 11.919, 11.126], [4.687, 6.031, 11.124], [-3.401, 10.782, 10.216], [1.7, 4.904, 10.232], [2.547, 10.785, 10.235], [-0.616, 7.573, 9.768], [0.229, 13.459, 9.768], [5.33, 7.573, 9.768], [-1.631, 11.439, 9.424], [3.47, 5.553, 9.424], [4.315, 11.439, 9.424], [2.493, 15.014, 9.424], [0.802, 3.241, 9.424], [1.648, 9.128, 9.424], [-2.7, 7.691, 9.216], [-1.855, 13.577, 9.216], [3.246, 7.691, 9.216], [-0.436, 9.653, 9.216], [0.409, 15.539, 9.216], [-1.282, 3.767, 9.216], [0.267, 6.555, 8.24], [1.113, 12.441, 8.24], [6.214, 6.555, 8.24], [-2.008, 9.183, 7.776], [3.093, 3.297, 7.776], [3.938, 9.183, 7.776], [2.9, 13.083, 7.514], [1.209, 1.311, 7.514], [2.055, 7.197, 7.514], [0.223, 10.76, 7.514], [5.324, 4.874, 7.514], [-0.622, 4.874, 7.514], [2.683, 15.224, 7.27], [0.992, 3.452, 7.27], [1.837, 9.338, 7.27], [-1.865, 11.279, 7.268], [3.236, 5.393, 7.268], [4.081, 11.279, 7.268], [-1.084, 8.114, 6.273], [-0.238, 14.0, 6.273], [4.863, 8.114, 6.273], [-3.497, 10.895, 5.946], [1.604, 5.009, 5.946], [2.45, 10.895, 5.946], [0.676, 8.833, 5.5], [1.521, 14.719, 5.5], [-0.17, 2.947, 5.5], [-2.049, 6.472, 5.503], [-1.203, 12.358, 5.503], [3.898, 6.472, 5.503], [2.627, 12.909, 5.502], [0.936, 1.137, 5.502], [1.782, 7.023, 5.502], [0.432, 11.007, 5.502], [5.533, 5.121, 5.502], [-0.413, 5.121, 5.502], [3.834, 9.673, 15.27], [7.4, 12.444, 16.012], [5.478, 14.876, 15.807], [2.028, 11.737, 15.703], [3.582, 16.709, 15.544], [6.641, 20.205, 15.848], [1.458, 19.206, 16.285], [4.806, 22.072, 15.676], [4.656, 12.288, 15.919], [8.097, 15.073, 15.96], [6.173, 17.532, 15.944], [2.644, 14.245, 15.71], [3.961, 19.345, 15.557], [0.953, 16.716, 15.945], [2.193, 21.748, 16.05], [-1.112, 18.822, 15.768], [5.457, 11.083, 18.169], [8.856, 13.894, 18.141], [6.945, 16.186, 18.104], [3.534, 13.261, 18.107], [5.001, 18.455, 18.061], [1.667, 15.364, 18.071], [3.153, 20.467, 18.075], [-0.275, 17.704, 18.093], [2.797, 10.672, 18.004], [6.195, 13.61, 18.106], [4.308, 15.804, 17.959], [7.677, 18.75, 18.063], [2.414, 17.893, 18.196], [5.761, 20.996, 18.064], [0.363, 20.32, 18.169], [3.872, 23.066, 18.15], [3.505, 9.322, 20.316], [6.901, 12.266, 20.316], [4.988, 14.473, 20.316], [8.384, 17.416, 20.316], [3.076, 16.68, 20.316], [6.472, 19.623, 20.316], [1.163, 18.887, 20.316], [4.559, 21.83, 20.316], [4.247, 11.898, 20.316], [7.643, 14.841, 20.316], [5.73, 17.048, 20.316], [2.334, 14.105, 20.316], [3.817, 19.255, 20.316], [0.421, 16.312, 20.316], [1.904, 21.462, 20.316], [5.3, 24.406, 20.316], [4.841, 10.48, 22.532], [8.237, 13.423, 22.532], [6.324, 15.631, 22.532], [2.928, 12.688, 22.532], [4.412, 17.838, 22.532], [1.016, 14.895, 22.532], [2.499, 20.045, 22.532], [5.895, 22.988, 22.532], [8.979, 15.999, 22.532], [5.583, 13.056, 22.532], [3.67, 15.263, 22.532], [7.066, 18.206, 22.532], [1.757, 17.47, 22.532], [5.153, 20.413, 22.532], [-0.156, 19.677, 22.532], [3.24, 22.62, 22.532]]}, "structure_relaxed_by_DFT": {"cell_angstrom": [[6.792, 5.886, 0.0], [-4.255, 11.772, 0.0], [0.0, 0.0, 28.032]], "elements": ["Ta", "Ta", "Ta", "N", "N", "N", "N", "N", "N", "N", "N", "N", "Ta", "Ta", "Ta", "Ta", "Ta", "Ta", "Ta", "Ta", "Ta", "N", "N", "N", "N", "N", "N", "N", "N", "N", "Ta", "Ta", "Ta", "Ta", "Ta", "Ta", "Ta", "Ta", "Ta", "N", "N", "N", "N", "N", "N", "N", "N", "N", "Ta", "Ta", "Ta", "Ta", "Ta", "Ta", "Ta", "Ta", "Ta", "N", "N", "N", "N", "N", "N", "N", "N", "N", "Ta", "Ta", "Ta", "Ta", "Ta", "Ta", "Ta", "Ta", "Ta", "N", "N", "N", "N", "N", "N", "N", "N", "N", "Ta", "Ta", "Ta", "Ta", "Ta", "Ta", "Cu", "Cu", "Cu", "Cu", "Cu", "Cu", "Cu", "Cu", "Au", "Au", "Au", "Au", "Au", "Au", "Au", "Au", "Cu", "Cu", "Cu", "Cu", "Cu", "Cu", "Cu", "Cu", "Au", "Au", "Au", "Au", "Au", "Au", "Au", "Au", "Cu", "Cu", "Cu", "Cu", "Cu", "Cu", "Cu", "Cu", "Au", "Au", "Au", "Au", "Au", "Au", "Au", "Au", "Cu", "Cu", "Cu", "Cu", "Cu", "Cu", "Cu", "Cu", "Au", "Au", "Au", "Au", "Au", "Au", "Au", "Au"], "positions_angstrom": [[-0.245, 7.281, 13.729], [0.694, 13.111, 13.694], [5.751, 7.256, 13.787], [-3.047, 10.232, 13.596], [2.1, 4.325, 13.635], [2.944, 10.165, 13.563], [0.233, 14.975, 13.953], [-1.428, 3.284, 13.919], [-0.673, 9.166, 13.912], [-0.589, 11.712, 13.159], [4.536, 5.822, 13.167], [-1.412, 5.808, 13.147], [0.922, 10.137, 13.108], [1.761, 16.02, 13.104], [0.107, 4.265, 13.074], [3.347, 12.073, 13.162], [-2.633, 12.109, 13.082], [2.488, 6.212, 13.168], [-2.014, 9.156, 12.223], [3.1, 3.258, 12.244], [3.967, 9.13, 12.198], [0.823, 5.965, 11.799], [1.668, 11.836, 11.809], [6.762, 5.957, 11.76], [-0.238, 9.785, 11.321], [0.603, 15.666, 11.327], [-1.064, 3.898, 11.308], [3.924, 13.36, 11.413], [-2.019, 13.372, 11.391], [3.077, 7.466, 11.407], [1.014, 7.995, 11.147], [1.863, 13.872, 11.144], [0.165, 2.107, 11.134], [-1.25, 6.035, 11.113], [-0.407, 11.92, 11.115], [4.69, 6.038, 11.124], [-3.412, 10.791, 10.207], [1.691, 4.91, 10.225], [2.537, 10.792, 10.228], [-0.616, 7.573, 9.768], [0.229, 13.459, 9.768], [5.33, 7.573, 9.768], [-1.631, 11.439, 9.424], [3.47, 5.553, 9.424], [4.315, 11.439, 9.424], [2.493, 15.014, 9.424], [0.802, 3.241, 9.424], [1.648, 9.128, 9.424], [-2.7, 7.691, 9.216], [-1.855, 13.577, 9.216], [3.246, 7.691, 9.216], [-0.436, 9.653, 9.216], [0.409, 15.539, 9.216], [-1.282, 3.767, 9.216], [0.267, 6.555, 8.24], [1.113, 12.441, 8.24], [6.214, 6.555, 8.24], [-2.008, 9.183, 7.776], [3.093, 3.297, 7.776], [3.938, 9.183, 7.776], [2.9, 13.083, 7.514], [1.209, 1.311, 7.514], [2.055, 7.197, 7.514], [0.223, 10.76, 7.514], [5.324, 4.874, 7.514], [-0.622, 4.874, 7.514], [2.683, 15.224, 7.27], [0.992, 3.452, 7.27], [1.837, 9.338, 7.27], [-1.865, 11.279, 7.268], [3.236, 5.393, 7.268], [4.081, 11.279, 7.268], [-1.084, 8.114, 6.273], [-0.238, 14.0, 6.273], [4.863, 8.114, 6.273], [-3.497, 10.895, 5.946], [1.604, 5.009, 5.946], [2.45, 10.895, 5.946], [0.676, 8.833, 5.5], [1.521, 14.719, 5.5], [-0.17, 2.947, 5.5], [-2.049, 6.472, 5.503], [-1.203, 12.358, 5.503], [3.898, 6.472, 5.503], [2.627, 12.909, 5.502], [0.936, 1.137, 5.502], [1.782, 7.023, 5.502], [0.432, 11.007, 5.502], [5.533, 5.121, 5.502], [-0.413, 5.121, 5.502], [3.888, 9.749, 15.329], [7.585, 12.463, 15.896], [5.489, 14.904, 15.755], [2.021, 11.746, 15.64], [3.557, 16.772, 15.537], [6.754, 20.23, 15.86], [1.637, 19.262, 16.261], [4.909, 22.121, 15.636], [4.728, 12.298, 15.875], [8.122, 15.082, 15.939], [6.171, 17.525, 15.914], [2.733, 14.239, 15.665], [4.094, 19.44, 15.496], [0.95, 16.773, 15.942], [2.281, 21.805, 16.003], [-0.94, 18.928, 15.72], [5.523, 11.134, 18.119], [8.939, 13.918, 18.079], [7.045, 16.217, 18.063], [3.623, 13.32, 18.068], [5.07, 18.508, 18.029], [1.776, 15.355, 17.977], [3.23, 20.473, 18.005], [-0.221, 17.774, 18.059], [2.878, 10.731, 17.924], [6.291, 13.635, 17.989], [4.413, 15.843, 17.915], [7.735, 18.774, 17.983], [2.485, 17.88, 18.129], [5.832, 21.053, 18.023], [0.427, 20.382, 18.076], [3.928, 23.086, 18.076], [3.519, 9.308, 20.226], [6.915, 12.251, 20.226], [5.002, 14.458, 20.226], [8.398, 17.401, 20.226], [3.089, 16.665, 20.226], [6.485, 19.608, 20.226], [1.176, 18.873, 20.226], [4.573, 21.816, 20.226], [4.261, 11.883, 20.226], [7.657, 14.826, 20.226], [5.744, 17.033, 20.226], [2.348, 14.09, 20.226], [3.831, 19.24, 20.226], [0.435, 16.297, 20.226], [1.918, 21.448, 20.226], [5.314, 24.391, 20.226], [4.855, 10.466, 22.442], [8.251, 13.409, 22.442], [6.338, 15.616, 22.442], [2.942, 12.673, 22.442], [4.426, 17.823, 22.442], [1.03, 14.88, 22.442], [2.513, 20.03, 22.442], [5.909, 22.974, 22.442], [8.993, 15.984, 22.442], [5.597, 13.041, 22.442], [3.684, 15.248, 22.442], [7.08, 18.191, 22.442], [1.771, 17.455, 22.442], [5.167, 20.398, 22.442], [-0.142, 19.663, 22.442], [3.254, 22.606, 22.442]]}, "run_times": ["search of a film's placings with PET-MAD (154 atoms): 163 s on 16 vCPUs (AMD EPYC).", "r²SCAN+rVV10 relaxation of a slab, 5 runs (64 to 154 atoms): 125 to 1,215 s each on 16 vCPUs (AMD EPYC, Intel Xeon)."]}